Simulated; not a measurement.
{"formula": "NbV2S", "space_group": "Cmcm", "property": "Bader charges", "method": {"name": "r²SCAN, with Bader's analysis of the density", "program": "our DFT code", "known_error": "In our tests on over 100 crystals, our DFT code's and VASP's mean charges of an element differed by 0.01 e in the median, and by about 0.3 e at most, in perchlorates, where our DFT code's match a calculation with all the electrons."}, "notes": ["A Bader charge is not an oxidation state: in a salt it's usually smaller, and in an alloy it also counts how the atoms share the space.", "Our own script averages the atoms' charges, and gives any maximum of the density on a bond between two like atoms of a non-metal or metalloid to those atoms.", "Electrons between the atoms, as in an electride, count as an atom's unless the density has a maximum there."], "structure": {"cell": {"a": 3.283, "b": 9.221, "c": 7.227}, "sites": [["Nb", "4c", 0, 0.0462, 0.25], ["V", "8f", 0, 0.3515, 0.0537], ["S", "4c", 0, 0.7615, 0.25]], "relaxed_in": "r²SCAN", "starting_structure": "a calculated one from the Alexandria database"}, "values": {"mean_charges_e": {"Nb": 0.59, "V": 0.56, "S": -1.71}, "mean_basin_volumes_Å3": {"Nb": 16.0, "V": 11.5, "S": 15.7}}, "ground_state": {"method": "r²SCAN", "program": "our DFT code", "energy_above_hull_meV_per_atom": 50, "magnetic_order": "none"}, "run_times": {"this_property": ["Our DFT code, r²SCAN single point with Bader charges (8 atoms, 800 k-points): 30 s on 4 vCPUs (AMD EPYC)."]}}